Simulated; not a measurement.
{"formula": "Sc2TeS2", "space_group": "Immm", "property": "point defect", "of": {"defect": "N on S's site"}, "method": {"name": "r²SCAN+rVV10 supercell at one k-point, searched from several starting structures in PBEsol, corrected for its size, and set against HSE06's band edges", "program": "VASP 6.6.1, with our DFT code for the band edges and the permittivity, and pydefect 0.10.1 for the correction", "known_error": "Twenty-four acceptors' levels were 0.26 eV from measured ones on average, and mostly too deep; formation energies were 0.5 eV off for Schottky and Frenkel pairs, nearly all in halides, and a like calculation of neutral oxygen vacancies was 0.8 eV off."}, "notes": ["Charges from +1 to −1 were calculated, in a supercell of 50 atoms whose images lie 10.9 Å apart. There, at one mean-value k-point, away from Γ, VASP relaxed ten defect structures with PBEsol, and then, with r²SCAN+rVV10, the best at each charge that the defect held. A relaxation stops, often at its first step in the second functional, once it is predicted to gain under 4 meV more in the first or 8 meV in the second, and that gain is counted. One that runs out of steps may have up to 50 meV left. The size correction (after Kumagai and Oba) uses a static permittivity of 17 to 24 by axis.", "N₂ is taken as no richer than at 1000 K and 1 bar, and all else is at 0 K.", "The remaining notes are on the crystal's structure and ground state.", "Without spin–orbit coupling, a narrow gap in r²SCAN+rVV10 of a compound of Sb, Te, Hg or Tl can be too wide as well as too narrow."], "caution": "Some of these results are doubtful; see the notes after them.", "values": {"host_band_gap_eV": 1.53, "stable_charges": [1, -1], "further_charges_may_be_stable": true, "transition_levels": [{"charges": "+1/-1", "above_valence_band_eV": 0.06, "below_conduction_band_eV": 1.47}], "formation_energy_with_fermi_level_at_valence_band_top_eV": {"+1": 1.5, "-1": 1.62}, "formation_energy_with_fermi_level_in_mid_gap_eV": 0.86, "growth_for_these_energies": {"favours_the_defect": "most", "chemical_potentials_from_elements_at_0_K_eV": {"N": -1.03, "S": -1.37}, "in_equilibrium_with": ["the phases into which the crystal would decompose, in its place", "N₂ gas at 1000 K and 1 bar", "solid Sc₂S₃ from the Materials Project", "solid ScN from the Materials Project"]}}, "structure": {"cell": {"a": 3.9, "b": 5.079, "c": 12.531}, "sites": [["Sc", "4i", 0, 0, 0.1707], ["Te", "2b", 0, 0.5, 0.5], ["S", "4j", 0.5, 0, 0.3044]], "relaxed_in": "r²SCAN+rVV10", "starting_structure": "a calculated one, made by putting other elements into a structure from the Materials Project or the Crystallography Open Database and relaxing it with the learned potential PET-OMat"}, "ground_state": {"method": "r²SCAN+rVV10", "program": "our DFT code", "energy_above_hull_meV_per_atom": 25, "magnetic_order": "none"}, "notes_on_the_results": {"notes": ["Aligned by the mean electrostatic potential, HSE06's valence-band top lies 0.19 eV below r²SCAN+rVV10's, and its conduction-band bottom 0.28 eV above r²SCAN+rVV10's, whose gap is 1.05 eV with the supercell's settings. These values leave out spin–orbit coupling, which narrows the ground state's gap by 0.08 eV. Unless it is said below, a deep level stays put while those edges move, so its depth changes by that edge's shift.", "The level (+1/−1) takes more than one electron at once, but there the charge 0 lies 0.01 eV higher with its hole self-trapped (and its self-interaction taken out), so near that a negative U isn't shown.", "At a charge of −1, it has 4 Sc at 2.12 to 2.15 Å, where S had 4 Sc at 2.57 Å, and lies 0.4 Å off the site. At a charge of +1, it has 4 Sc at 2.09 to 2.18 Å, where S had 4 Sc at 2.57 Å, and lies 0.5 Å off the site, and 2 Te atoms have moved 1.1 Å off their sites, and two Te have formed a bond of 2.86 Å.", "These energies put the crystal 25 meV per atom above its competing phases of other formulas, which is within the functional's error, so it is taken as level with them, which narrows the chemical potentials' range or fixes them.", "These further numbers aren't settled. The distortion that traps the hole costs 0.44 eV, so that its light would peak at 1.04 eV.", "With the Fermi level at the valence-band top, the formation energy is 1.57 eV at a charge of 0. By these runs that charge is never stable.", "The level (+1/−1) lies so near the valence-band top that the charge +1 may not be stable. Only the nearest neighbours are listed, so longer bonds may be left out."]}, "run_times": {"this_property": ["Our DFT code, r²SCAN single point, 2 runs (5 atoms): 5 s (72 k-points) and 12 s (320 k-points) on 4 vCPUs (AMD EPYC).", "Our DFT code, r²SCAN single point with band energies, 3 runs (5 atoms, 72 k-points): from 7 s (bands at 12 k-points) to 46 s (bands at 109 k-points) on 4 vCPUs, summing to 61 s.", "Our DFT code, HSE06 single point with band energies (5 atoms, 144 k-points, bands at 6 k-points): 1.8 min on 16 vCPUs (Intel Xeon).", "Our DFT code, r²SCAN single point with band energies (5 atoms, 243 k-points, bands at 4 k-points): 4 s on 4 vCPUs (AMD EPYC 9R45).", "Our DFT code, r²SCAN DFPT Γ-point phonons, permittivity and Born charges with their ground state (5 atoms, 144 k-points, 576-point k-mesh for the density and further k-points of its own for the field's response): 1.9 min on 4 vCPUs (Intel Xeon Platinum 8375C).", "pydefect, finite-size charge corrections, 17 runs: 2 to 4 s each on 4 vCPUs, summing to 54 s.", "Its runs, timed or not, include those on the perfect crystal, and any on an element, but not those behind its hull of competing phases."]}}